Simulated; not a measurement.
{"formula": "La2IrPdAs2O2", "space_group": "P-4m2", "property": "surface energy and work function", "of": {"face": "(1 0 0)", "terminations": ["LaIrAsO, with LaPdAsO at 2.10 Å beneath it as cut", "LaPdAsO, with LaIrAsO at 2.10 Å beneath it as cut"]}, "method": {"name": "r²SCAN on a slab", "program": "dft", "known_error": "In our r²SCAN tests, work functions were 0.2 eV too low on average and up to 0.7 (37 faces of 16 crystals), and five elements' mean surface energies within 21% of measurement; compounds' are untested."}, "notes": ["The surface stress is rough: in our test on one face of a metal, it went from 0.8 to 1.9 N/m with the mesh and the thickness.", "The slab's two sides differ, so its energy and stress are their means, and any pair of numbers is in the order of the terminations.", "The slab is bare and stoichiometric. A learned potential (PET-OMat) chose its cut and starting positions, from which r²SCAN relaxed it, with its middle held. A reconstruction may have been missed, and no other thickness was tried.", "The values leave out spin–orbit coupling."], "structure": {"cell": {"a": 4.193, "c": 8.443}, "sites": [["La", "2g", 0, 0.5, 0.3618], ["Ir", "1a", 0, 0, 0], ["Pd", "1b", 0.5, 0.5, 0], ["As", "2g", 0, 0.5, 0.8451], ["O", "1c", 0.5, 0.5, 0.5], ["O", "1d", 0, 0, 0.5]], "relaxed_in": "r²SCAN", "starting_structure": "a calculated one from the Open Quantum Materials Database", "slab": {"atoms": 24, "thickness_A": 12.6, "surface_cell": {"a": 4.19, "b": 8.44, "gamma": 90.0}}}, "values": {"mean_surface_energy_J_per_m2": 0.83, "work_function_eV": [3.62, 3.32], "mean_tensile_surface_stress_averaged_over_directions_N_per_m": 0.9, "outer_atoms_move_out_from_slab_middle_A": [{"La": -0.13, "Ir": -0.29, "As": 0.49, "O": -0.09}, {"La": -0.15, "Pd": -0.27, "As": 0.02, "O": -0.07}]}, "ground_state": {"method": "r²SCAN", "program": "dft", "energy_above_hull_meV_per_atom": 29, "magnetic_order": "none"}, "notes_on_the_results": {"notes": ["The cut breaks 11.3 La–As (3.44 Å), 5.6 Ir–Pd (2.97 Å), 5.6 La–O (2.40 Å), 2.8 Ir–As (2.47 Å) and 2.8 Pd–As (2.47 Å) bonds per nm², for the two new faces together."]}, "run_times": {"this_property": ["The learned potential PET-OMat, first guess at the structure, which DFT may not use (8 atoms): 13 s on 4 vCPUs (AMD EPYC).", "The learned potential PET-OMat, screening and relaxations of candidate slabs, 3 runs (at most 112 atoms): from 29 s (1 face) to 4.8 min (13 faces) on 16 vCPUs (AMD EPYC), summing to 6.1 min.", "r²SCAN relaxation in a fixed cell, 3 runs (cell with vacuum): from 22 s (16 atoms, 81 k-points, 5 steps) to 2.1 min (32 atoms, 36 k-points, 6 steps) on 16 vCPUs, summing to 3.5 min.", "r²SCAN single point, 3 runs (cell with vacuum): from 20 s (16 atoms, 169 k-points) to 39 s (32 atoms, 65 k-points) on 16 vCPUs (AMD EPYC), summing to 95 s.", "r²SCAN single point, 3 runs (8 atoms): from 72 s (1,352 k-points) to 3.2 min (1,430 k-points) on 4 vCPUs (Intel Xeon), summing to 6.5 min.", "Together these used 3.5 vCPU-hours.", "These runs were for 3 cuts of its faces together."]}}